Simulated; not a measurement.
{"formula": "Mg6AgSn", "space_group": "P4/mmm", "property": "orbital make-up of the electronic states", "method": {"name": "r²SCAN, with Löwdin's projections of the states", "program": "our DFT code", "known_error": "In our tests on 61 crystals, our DFT code and VASP agreed within 0.05 eV on a centre and 1 point on a share nine times in ten, but another choice of orbitals often changes a share by 10 to 60% of itself, and typically moves a centre by 0.1 eV, or by 0.3 for an early metal's d and 0.7 for a metal's p."}, "notes": ["Our DFT code projects the states on free atoms' orbitals, made orthogonal by Löwdin's method, and our own script averages over energy, so counts and shares are approximate.", "A shell's centre is the mean energy of the middle 80% of its filled states, over all its element's atoms, and its marks are the means around their 10% and 90% points. Its count includes its share of the bonds, so a formally empty shell has one too.", "Energies are from the Fermi level, and states are counted down to −12 eV, or −17 for Sn 5s and Sn 5p. A shell may have gaps between its marks, so its centre is a mean and needn't be a level. Weight in a distant band can pull a mark far out, and the centre too.", "Densities of states are of both spins, and are converged to about 5%, except beside narrow peaks and in dips. Those at the Fermi level are averaged over about 0.1 eV, so beside a steep edge they take in its tail.", "These states are calculated without spin–orbit coupling, which would split Sn 5p."], "caution": "Some of these results are doubtful; see the notes after them.", "values": {"filled_shells": {"Ag 4d": {"electrons_per_atom": 9.9, "centre_eV": -5.27, "lower_mark_eV": -5.6, "upper_mark_eV": -4.8}, "Sn 5s": {"electrons_per_atom": 1.8, "centre_eV": -7.5, "lower_mark_eV": -9.1, "upper_mark_eV": -3.2}, "Sn 5p": {"electrons_per_atom": 4.2, "centre_eV": -2.76, "lower_mark_eV": -5.2, "upper_mark_eV": -0.7}}, "states_at_the_fermi_level_per_eV_per_atom": 0.34, "mean_states_per_eV_per_atom_in_ranges_from_the_fermi_level": {"−1.5 to 0 eV": 0.34, "−0.3 to 0 eV": 0.36, "0 to 0.3 eV": 0.34, "0 to 1.5 eV": 0.37}, "shares_at_the_fermi_level_percent": {"Sn 5p": 14, "Ag 4d": 1, "Sn 5s": 1, "the rest": 83}, "states_at_the_fermi_level_per_eV_per_atom_of_its_element": {"Ag 4d": 0.038, "Sn 5s": 0.028, "Sn 5p": 0.39}}, "structure": {"cell": {"a": 4.366, "c": 8.833}, "sites": [["Mg", "1a", 0, 0, 0], ["Mg", "1b", 0, 0, 0.5], ["Mg", "4i", 0, 0.5, 0.2394], ["Ag", "1c", 0.5, 0.5, 0], ["Sn", "1d", 0.5, 0.5, 0.5]], "relaxed_in": "r²SCAN", "starting_structure": "a calculated one from the Alexandria database"}, "ground_state": {"method": "r²SCAN", "program": "our DFT code", "energy_above_hull_meV_per_atom": 66, "magnetic_order": "none"}, "notes_on_the_results": {"notes": ["Within 1.5 eV of the Fermi level the density of states, per eV and atom and averaged over about 0.1 eV, is highest (0.40) at +0.70 eV. Within 1.5 eV of the Fermi level it is lowest (0.28) at −0.75 eV.", "The rest of the states lies in shells that aren't named, such as most elements' outer s, or in no orbital, as between the atoms. At the Fermi level it is so large that the named shells are a poor description. Most metals' empty p shells aren't projected on, so their neighbours' counts and shares take in part of that weight."]}, "run_times": {"this_property": ["Our DFT code, r²SCAN single point with density of states (8 atoms, 256 k-points, 1,800-point k-mesh for the density of states): 12 s on 16 vCPUs (AMD EPYC)."]}}